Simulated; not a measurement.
{"formula": "K8P2S", "space_group": "Immm", "property": "refractive index and optical absorption", "method": {"name": "r²SCAN+rVV10 by independent particles, moved to HSE06's gap, without excitons, local fields, phonons or spin–orbit coupling", "program": "dft", "known_error": "In our tests on 54 crystals with direct gaps over 1.2 eV, it missed the refractive index measured below the gap by 3% on average, while Abbe numbers were about a quarter too high, and absorption near the edge was often only half the measured."}, "notes": ["The onsets share the error of HSE06's gap. In our tests on 150 semiconductors to which it gave 1 to 4 eV, HSE06 missed the measured gap by 0.3 eV on average, and was up to about 1 eV too narrow in ionic ones."], "caution": "Some of these results are doubtful; see the notes after them.", "values": {"refractive_index_at_long_wavelengths": 2.23, "electronic_permittivity": 4.96, "refractive_index_at_589_nm": 2.55, "refractive_index_at_589_nm_by_polarisation": {"along a": 2.45, "along b": 2.41, "along c": 2.76}, "birefringence_at_long_wavelengths": 0.067, "birefringence_at_589_nm": 0.353, "abbe_number": null, "onset_of_direct_absorption_at_1_per_μm_eV": 1.51, "onset_above_band_gap_eV": 0.21, "onset_of_direct_absorption_at_10_per_μm_eV": 2.38, "direct_absorption_at_589_nm_per_μm": 6.8, "efficiency_of_an_ideal_solar_cell_0.5_μm_thick_by_direct_absorption_percent": 27.3}, "structure": {"cell": {"a": 5.459, "b": 7.61, "c": 16.566}, "sites": [["K", "4g", 0, 0.2705, 0], ["K", "4i", 0, 0, 0.1913], ["K", "8l", 0, 0.239, 0.3523], ["P", "4j", 0.5, 0, 0.3219], ["S", "2b", 0, 0.5, 0.5]], "relaxed_in": "r²SCAN+rVV10", "starting_structure": "a guess, made by putting other elements into a known structure and scaling its cell"}, "ground_state": {"method": "r²SCAN+rVV10", "program": "dft", "energy_above_hull_meV_per_atom": 21, "magnetic_order": "none"}, "notes_on_the_results": {"notes": ["Every transition is moved up by 0.32 eV, which makes the least direct gap 1.37 eV, as in HSE06. The band gap in HSE06 is 1.31 eV, and without phonons nothing is absorbed between the two.", "The transition across r²SCAN+rVV10's least direct gap, at Γ, is weak: its Kane energy 2|p|²/m is 0.86 eV, as a mean over polarisations (2.6 along a, 0.00 along b and 0.00 along c). The first transition at that point whose mean Kane energy is 1 eV or more lies 0.22 eV higher.", "Some polarisation reaches 1 per μm at 1.39 eV, and at 1.73 eV all of them do, a spread of 0.34 eV. By axis, it is first reached at 1.39 eV along a, 1.60 eV along b and 1.73 eV along c.", "Up to 8 eV, the mean ε₂, smoothed by 0.1 eV, has peaks of 5.9 at 4.0 eV and 6.0 at 4.7 eV.", "Light of 589 nm lies above the direct gap, so the index there is the real part of a complex one, which we haven't tested and which can change fast with the wavelength. The mean index rises by 0.1079 from 656 to 486 nm, for an Abbe number of 14.4, which doesn't count, since the crystal absorbs at or near those wavelengths.", "Sunlight (AM1.5G) offers 35.7 mA/cm² above the band gap of 1.31 eV, of which a film 500 nm thick on a mirror, with no reflection at its front, absorbs 29.5 by direct transitions. With only the radiative loss of a perfect absorber with that gap, a film's efficiency would be 27.3%.", "The remaining notes are on the crystal's structure and ground state.", "At its size, the gap in r²SCAN+rVV10 is typically 20 to 40% too narrow, by our tests, and can be under half the real one."]}, "run_times": {"this_property": ["HSE06 single point with band energies (11 atoms, 48 k-points, bands at 2 k-points): 18 s on 16 vCPUs (Intel Xeon).", "r²SCAN+rVV10 single point with independent-particle optics (11 atoms, 48 k-points, 105 bands, k·p interpolation between the k-points): 56 s on 4 vCPUs (Intel Xeon).", "r²SCAN+rVV10 single point with independent-particle optics (11 atoms, 48 k-points, 1 k-point for the optics, 19 empty bands): 37 s on 4 vCPUs (Intel Xeon).", "Together these used 11 vCPU-minutes."]}}